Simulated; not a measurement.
{"molecule": "SiH3OO", "what": "The cross section and rate for the ionisation of silylperoxyl radical by electrons, with its polarisability, in the gas", "formula": "H3O2Si", "smiles": "[SiH3]O[O]", "about": "Each species is calculated as one molecule in vacuum, in its lowest form found. Molecules are chosen to fill series, and some have never been made.", "series": ["The ions of the peroxyl radicals XOO, in the gas"], "method": {"structure": "The lowest form found of the neutral, a doublet, from starts that the learned potential OrbMol-v2 proposed. It was relaxed in ωB97X-D3(BJ), in PySCF.", "cross_section": "The binary-encounter-Bethe (BEB) model of Kim and Rudd (Phys. Rev. A 50, 3954), a formula with no fitted constant, on the binding and kinetic energies of Hartree–Fock orbitals from PySCF 2.15.1. Those are in def2-TZVP. The level with the largest share (97%) of the orbital that ωB97X-D3(BJ)'s ion lacks is moved to ωB97M-V's vertical ionisation energy, as is any that lies above that, and the others keep Hartree–Fock's energies, which are often too deep. The rates depend strongly on those levels, so they're rougher than the peak. It's the total over all the ions that a collision gives, but leaves out excitation followed by autoionisation. Orbitals of like energies are listed together. Atoms beyond Ne have that basis uncontracted, and SBKJC core potentials, after Huo and Kim (Chem. Phys. Lett. 319, 576). Ionisation from those cores is left out.", "on_G₀W₀'s_levels": "The same sum, on ωB97X-D3(BJ)'s orbitals in that basis, with their binding energies from PySCF's G₀W₀ (density-fitted, by analytic continuation), and with no level moved. Each estimates a band of the photoelectron spectrum, without spin–orbit coupling, though beyond about 20 eV a real band often breaks up into satellites. Levels that DFT puts deeper than 40 eV only keep DFT's energies, and are marked so. A level's make-up is Löwdin's, in the free atoms' orbitals. Each spin has levels of its own, which only roughly stand for the ion's multiplets.", "dipole_and_polarisability": "ωB97M-V without its VV10 term, in PySCF, with all electrons in x2c-TZVPPall and diffuse functions. The polarisability is the electronic part alone, from the dipole in small static fields."}, "checks_against_measurements": ["On 13 measured peak cross sections of main-group molecules (etchants, CO2 and halides of Si, Ga, Ge and Sn), BEB on Hartree–Fock's levels is off by a mean of 1.54 Å² (20.6%), and it misses the limits that were set beforehand (20% in values, 50% in their differences, and 85% of those with the right sign). Its mean signed error is -9.8%, and its largest is 3.71 Å². Its differences between related molecules are 38% off, and 10 of the 11 that are clearly not zero have the right sign. On those 13, BEB on G₀W₀'s levels is off by 22.7%, and misses the limits too. On 7 more (alcohols, oxides of nitrogen and C2H2), which are too few to judge, the two are off by 12.5% and 20.6%, or 16.1% and 19.5% with a rough value for SiMe4.", "The rates, and the cross sections away from the peak, aren't checked.", "On 240 measured photoelectron bands up to 20 eV, of 50 small closed-shell molecules with no metal (matched in order), G₀W₀ is off by a mean of 0.24 eV (1.6%) and at most 1.0 eV, which passes the limit of 3% that was set beforehand. On 58 measured first bands of closed shells, many with heavy atoms, G₀W₀ is off by a mean of 0.15 eV (1.3%) and at most 0.5 eV, which passes the limit of 3% that was set beforehand. Radicals' aren't checked.", "On 16 measured polarisabilities (of hydrides, halides, three metallocenes and OsO4), ωB97M-V is off by a mean of 0.31 Å³ (3.6%), which passes the limit of 6% that was set beforehand, as do its trends. It had no case like this one, so this counts as unchecked."], "vertical_ionisation_energy_eV": {"ωB97M-V": 10.59, "PBE0-D3(BJ)": 10.46, "r²SCAN-D4": 10.26, "B2GP-PLYP-D3(BJ)": 10.48, "CCSD(T)": 10.54}, "Hartree–Fock_orbitals_[binding_eV,kinetic_eV,electrons]": [[12.5, 69.5, 1, "moved to the ionisation energy"], [13.2, 41.2, 1], [13.3, 26.7, 1], [13.4, 67.2, 1], [13.8, 18.9, 1], [13.8, 21.5, 1], [14.8, 49.7, 1], [15.9, 43.5, 1], [17.4, 45.8, 1], [17.8, 38.6, 1], [17.9, 52.7, 1], [18.5, 59.6, 1], [20.6, 62.6, 1], [21.1, 35.9, 2], [29.4, 81.5, 1], [32.2, 86.1, 1], [40.7, 71.6, 1], [42.5, 74.8, 1], [562.0, 794.6, 4]], "BEB_cross_section_Å²": {"12 eV": 0.0486, "15 eV": 0.393, "20 eV": 1.59, "30 eV": 3.73, "50 eV": 5.67, "70 eV": 6.24, "100 eV": 6.27, "200 eV": 5.21, "500 eV": 3.17, "1000 eV": 1.95}, "its_peak": {"eV": 85, "Å²": 6.32}, "BEB_rate_coefficient_for_Maxwellian_electrons_m³_per_s": {"kT = 2 eV": {"value": 5.9e-17, "with_the_methods'_highest_and_lowest_ionisation_energies": [5.9e-17, 6.4e-17]}, "kT = 3 eV": {"value": 6.6e-16, "with_the_methods'_highest_and_lowest_ionisation_energies": [6.6e-16, 6.9e-16]}, "kT = 5 eV": {"value": 5.6e-15, "with_the_methods'_highest_and_lowest_ionisation_energies": [5.6e-15, 5.7e-15]}, "kT = 10 eV": {"value": 3.6e-14, "with_the_methods'_highest_and_lowest_ionisation_energies": [3.6e-14, 3.6e-14]}}, "on_G₀W₀'s_levels": {"G₀W₀_levels_[binding_eV,kinetic_eV,electrons,make-up]": [[10.8, 71.1, 1, "95% O 2p"], [11.4, 72.4, 1, "94% O 2p"], [11.7, 72.1, 1, "90% O 2p"], [13.1, 26.2, 1, "51% H 1s, 23% Si 3p"], [13.5, 19.6, 2, "57% H 1s, 32% Si 3p"], [13.6, 23.0, 1, "51% H 1s, 32% Si 3p"], [15.3, 45.1, 1, "75% O 2p"], [16.3, 43.0, 2, "61% O 2p, 20% H 1s"], [16.7, 61.9, 1, "70% O 2p"], [17.2, 60.0, 2, "82% O 2p"], [19.4, 30.6, 1, "33% Si 3s, 32% O 2p"], [19.6, 32.5, 1, "37% O 2p, 32% Si 3s"], [25.8, 81.9, 1, "72% O 2s, 20% O 2p"], [27.1, 85.3, 1, "76% O 2s"], [35.4, 73.1, 1, "78% O 2s"], [36.4, 74.7, 1, "79% O 2s"], [525.4, 793.9, 4, "100% O 1s", "DFT's"]], "BEB_cross_section_Å²": {"12 eV": 0.063, "15 eV": 0.573, "20 eV": 2.03, "30 eV": 4.41, "50 eV": 6.47, "70 eV": 7.03, "100 eV": 7.0, "200 eV": 5.75, "500 eV": 3.47, "1000 eV": 2.13}, "its_peak": {"eV": 82, "Å²": 7.09}, "BEB_rate_coefficient_for_Maxwellian_electrons_m³_per_s": {"kT = 2 eV": 8.1e-17, "kT = 3 eV": 8.7e-16, "kT = 5 eV": 7e-15, "kT = 10 eV": 4.3e-14}, "agreement": "Its first level, at 10.80 eV, is 2% above ωB97M-V's vertical ionisation energy. Its peak is 12% above that on Hartree–Fock's levels, and its rate at kT = 3 eV is 32% above theirs."}, "in_ωB97M-V": {"dipole_moment_D": 2.31, "mean_polarisability_Å³": 5.46}, "atoms_in_ωB97X-D3(BJ)_Å": "Si 0.000 0.000 0.000; O 1.499 -0.798 -0.280; O 2.439 0.027 0.169; H -1.009 -0.960 -0.495; H -0.135 0.241 1.449; H -0.010 1.256 -0.774", "run_times": ["ωB97X-D3(BJ) relaxations of a neutral species, with its vibrations, and its single points in four functionals and with spin–orbit coupling, and its ions at that structure, its Hartree–Fock orbitals and its dipole in small fields, in PySCF (6 atoms): 288 s on 4 vCPUs (AMD EPYC).", "ωB97X-D3(BJ) single points of a neutral and its cation, with the neutral's Hartree–Fock orbitals and G0W0 levels, in PySCF (6 atoms): 24 s on 4 vCPUs (AMD EPYC)."]}